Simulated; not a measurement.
{"material": "amorphous Sm₀.₉Nb₀.₁O₁.₁₆N₀.₂₉ on GaN", "family": "amorphous insulators on GaN and silicon carbide", "design": {"channel": "GaN", "host": "Sm", "guest": "Nb", "share": 0.1, "nitrogen": 0.2}, "what": "one periodic stack of amorphous Sm₀.₉Nb₀.₁O₁.₁₆N₀.₂₉ and GaN(0001), with two interfaces", "formula": "Ga120Nb4Sm38H18N134O55", "method": "Quenched from the melt with the learned potential PET-MAD, and partly relaxed in r²SCAN (our DFT code) with the channel's inner planes held. The barriers use this stack's line-up, HSE06 edges for the channel, and dielectric-dependent PBE0 edges for the vibrating glass. The channel is two mirrored halves, whose backs are capped with hydrogen and face each other across a gap.", "check_against_measurements": {"summary": "Barriers for holes were compared with 18 photoemission values from three groups, mostly of simple oxides on GaN. A change of insulator within one group's values was 0.63 eV off, against 1.03 eV for predicting no change, but among the metal oxides alone it was hardly better than predicting no change. Barriers for electrons failed the same check (1.6 eV off, no better than no change), and oxynitrides, the interface's own dipole and the other properties are unchecked.", "properties": {"barrier for holes": {"bar": "missed, with an error in a change of 0.63 eV, where 0.5 was allowed and predicting no change gives 1.03", "least_change_taken_as_resolved": "0.65 eV"}}, "failed": {"barrier for electrons": "an error in a change of 1.63 eV, against a bar of 0.50 and 1.60 for predicting no change"}}, "known_limit": "Against 12 measured cases on GaN and SiC, ten of this method's conduction edges were within about 0.8 eV, as often high as low. MgO's was about 3 eV too low, and that of an oxide of Al and Ti 1.5 eV too high. So a change in the barrier for electrons between insulators was no better than predicting none. Where our DFT code holds a lanthanide's 4f shell in the core, it uses pslibrary's PAW files with an added f projector. That projector was set by agreement with VASP, so a repeat in VASP isn't wholly independent.", "caveats": ["The learned potential treated Sm as Y. DFT has Sm with its 4f shell in the core, so the edges leave out any 4f levels.", "By our own rule, a cell is partly crystallised if its cations' strongest Bragg peak is over half a perfect crystal's. Glassy ones have 0.15 to 0.4 of it, and some lie between.", "The hybrid's gaps of these glasses can miss those of real films by about 2 eV either way. Silica's is 9.9 eV against a measured 8.9 (Afanas'ev and Stesmans, 2000), and MgO's barriers on GaN are 2.3 eV for holes and 0.1 for electrons, against a measured 1.2 and 2.8 (Supardan and colleagues, 2019)."], "quench_ps": 13.8, "partly_crystallised": false, "strongest_bragg_peak_of_the_cations": 0.318, "barriers_ev": {"electrons": 1.489, "holes": -0.787}, "r2scan_gap_at_one_k_point_ev": 0.68, "largest_force_left_ev_angstrom": 0.297, "structure_from_learned_potential": {"lattice_angstrom": [[9.567, 5.524, 0.0], [-9.567, 5.524, 0.0], [0.0, 0.0, 47.62]], "sites_fractional": [["Ga", 0.9939, 0.4932, 0.588], ["Ga", 0.1652, 0.8339, 0.5901], ["Ga", 0.9881, 0.0079, 0.5915], ["Ga", 0.1699, 0.3342, 0.5812], ["Ga", 0.3322, 0.6623, 0.59], ["Ga", 0.3364, 0.1694, 0.5912], ["Ga", 0.5066, 0.5026, 0.5876], ["Ga", 0.6596, 0.8261, 0.5878], ["Ga", 0.5074, 0.0017, 0.5914], ["Ga", 0.6671, 0.3336, 0.5874], ["Ga", 0.8336, 0.6651, 0.5947], ["Ga", 0.8516, 0.1601, 0.5897], ["N", 0.1638, 0.664, 0.5766], ["N", 0.3372, 0.0026, 0.5777], ["N", 0.167, 0.1638, 0.5764], ["N", 0.3378, 0.5002, 0.5746], ["N", 0.493, 0.8307, 0.5757], ["N", 0.4978, 0.3309, 0.5748], ["N", 0.6727, 0.6659, 0.5757], ["N", 0.8242, 0.9901, 0.573], ["N", 0.6788, 0.168, 0.5778], ["N", 0.8333, 0.5032, 0.5758], ["N", 0.9981, 0.8394, 0.5791], ["N", 0.0023, 0.3316, 0.5742], ["Ga", 0.1668, 0.6668, 0.5352], ["Ga", 0.3343, 0.0002, 0.5357], ["Ga", 0.1666, 0.1635, 0.5342], ["Ga", 0.3359, 0.5022, 0.5334], ["Ga", 0.4993, 0.8336, 0.5349], ["Ga", 0.4992, 0.3327, 0.5343], ["Ga", 0.6692, 0.6674, 0.5349], ["Ga", 0.8323, 0.9987, 0.5335], ["Ga", 0.6683, 0.166, 0.5355], ["Ga", 0.8331, 0.5019, 0.5349], ["Ga", 0.9984, 0.8336, 0.5364], ["Ga", 0.9981, 0.3329, 0.5331], ["N", 0.0, 0.5, 0.5212], ["N", 0.1667, 0.8333, 0.5212], ["N", 0.0, 0.0, 0.5212], ["N", 0.1667, 0.3333, 0.5212], ["N", 0.3333, 0.6667, 0.5212], ["N", 0.3333, 0.1667, 0.5212], ["N", 0.5, 0.5, 0.5212], ["N", 0.6667, 0.8333, 0.5212], ["N", 0.5, 0.0, 0.5212], ["N", 0.6667, 0.3333, 0.5212], ["N", 0.8333, 0.6667, 0.5212], ["N", 0.8333, 0.1667, 0.5212], ["Ga", 0.0, 0.5, 0.4801], ["Ga", 0.1667, 0.8333, 0.4801], ["Ga", 0.0, 0.0, 0.4801], ["Ga", 0.1667, 0.3333, 0.4801], ["Ga", 0.3333, 0.6667, 0.4801], ["Ga", 0.3333, 0.1667, 0.4801], ["Ga", 0.5, 0.5, 0.4801], ["Ga", 0.6667, 0.8333, 0.4801], ["Ga", 0.5, 0.0, 0.4801], ["Ga", 0.6667, 0.3333, 0.4801], ["Ga", 0.8333, 0.6667, 0.4801], ["Ga", 0.8333, 0.1667, 0.4801], ["N", 0.1667, 0.6667, 0.4667], ["N", 0.3333, 1.0, 0.4667], ["N", 0.1667, 0.1667, 0.4667], ["N", 0.3333, 0.5, 0.4667], ["N", 0.5, 0.8333, 0.4667], ["N", 0.5, 0.3333, 0.4667], ["N", 0.6667, 0.6667, 0.4667], ["N", 0.8333, 1.0, 0.4667], ["N", 0.6667, 0.1667, 0.4667], ["N", 0.8333, 0.5, 0.4667], ["N", 0.0, 0.8333, 0.4667], ["N", 1.0, 0.3333, 0.4667], ["Ga", 0.1667, 0.6667, 0.4256], ["Ga", 0.3333, 1.0, 0.4256], ["Ga", 0.1667, 0.1667, 0.4256], ["Ga", 0.3333, 0.5, 0.4256], ["Ga", 0.5, 0.8333, 0.4256], ["Ga", 0.5, 0.3333, 0.4256], ["Ga", 0.6667, 0.6667, 0.4256], ["Ga", 0.8333, 1.0, 0.4256], ["Ga", 0.6667, 0.1667, 0.4256], ["Ga", 0.8333, 0.5, 0.4256], ["Ga", 0.0, 0.8333, 0.4256], ["Ga", 1.0, 0.3333, 0.4256], ["N", 0.0, 0.5, 0.4121], ["N", 0.1667, 0.8333, 0.4121], ["N", 0.0, 0.0, 0.4121], ["N", 0.1667, 0.3333, 0.4121], ["N", 0.3333, 0.6667, 0.4121], ["N", 0.3333, 0.1667, 0.4121], ["N", 0.5, 0.5, 0.4121], ["N", 0.6667, 0.8333, 0.4121], ["N", 0.5, 0.0, 0.4121], ["N", 0.6667, 0.3333, 0.4121], ["N", 0.8333, 0.6667, 0.4121], ["N", 0.8333, 0.1667, 0.4121], ["Ga", 0.0, 0.5, 0.371], ["Ga", 0.1667, 0.8333, 0.371], ["Ga", 0.0, 0.0, 0.371], ["Ga", 0.1667, 0.3333, 0.371], ["Ga", 0.3333, 0.6667, 0.371], ["Ga", 0.3333, 0.1667, 0.371], ["Ga", 0.5, 0.5, 0.371], ["Ga", 0.6667, 0.8333, 0.371], ["Ga", 0.5, 0.0, 0.371], ["Ga", 0.6667, 0.3333, 0.371], ["Ga", 0.8333, 0.6667, 0.371], ["Ga", 0.8333, 0.1667, 0.371], ["N", 0.1667, 0.6667, 0.3576], ["N", 0.3333, 1.0, 0.3576], ["N", 0.1667, 0.1667, 0.3576], ["N", 0.3333, 0.5, 0.3576], ["N", 0.5, 0.8333, 0.3576], ["N", 0.5, 0.3333, 0.3576], ["N", 0.6667, 0.6667, 0.3576], ["N", 0.8333, 1.0, 0.3576], ["N", 0.6667, 0.1667, 0.3576], ["N", 0.8333, 0.5, 0.3576], ["N", 0.0, 0.8333, 0.3576], ["N", 1.0, 0.3333, 0.3576], ["H", 0.3333, 1.0, 0.3362], ["H", 0.1667, 0.1667, 0.3362], ["H", 0.3333, 0.5, 0.3362], ["H", 0.5, 0.8333, 0.3362], ["H", 0.6667, 0.6667, 0.3362], ["H", 0.6667, 0.1667, 0.3362], ["H", 0.8333, 0.5, 0.3362], ["H", 0.0, 0.8333, 0.3362], ["H", 1.0, 0.3333, 0.3362], ["Ga", 0.0115, 0.489, 0.0008], ["Ga", 0.1564, 0.8227, 0.9978], ["Ga", 0.0076, 0.0091, 0.0013], ["Ga", 0.1596, 0.3515, 0.9997], ["Ga", 0.3387, 0.6796, 0.998], ["Ga", 0.3338, 0.1688, 0.0061], ["Ga", 0.4904, 0.493, 0.9987], ["Ga", 0.6668, 0.8312, 0.0093], ["Ga", 0.5037, 0.0111, 0.9962], ["Ga", 0.681, 0.3438, 0.9966], ["Ga", 0.8344, 0.6717, 0.998], ["Ga", 0.8231, 0.1601, 0.0013], ["N", 0.1699, 0.6676, 0.0134], ["N", 0.3271, 0.9954, 0.0114], ["N", 0.173, 0.1832, 0.0136], ["N", 0.3345, 0.5092, 0.0129], ["N", 0.5046, 0.8443, 0.0134], ["N", 0.5058, 0.3349, 0.0124], ["N", 0.6612, 0.6592, 0.0133], ["N", 0.8354, 0.9981, 0.0148], ["N", 0.6632, 0.1719, 0.0137], ["N", 0.8463, 0.5101, 0.0122], ["N", 0.0001, 0.837, 0.013], ["N", 0.9875, 0.3195, 0.0171], ["Ga", 0.1669, 0.6666, 0.0543], ["Ga", 0.3326, 0.9973, 0.0541], ["Ga", 0.1666, 0.1696, 0.0551], ["Ga", 0.3335, 0.5014, 0.054], ["Ga", 0.4978, 0.8346, 0.0551], ["Ga", 0.5032, 0.335, 0.0545], ["Ga", 0.6665, 0.6632, 0.0553], ["Ga", 0.8357, 0.0024, 0.056], ["Ga", 0.6661, 0.1678, 0.0541], ["Ga", 0.8354, 0.501, 0.0536], ["Ga", 0.0001, 0.833, 0.0541], ["Ga", 0.9986, 0.332, 0.0563], ["N", 0.0, 0.5, 0.068], ["N", 0.1667, 0.8333, 0.068], ["N", 0.0, 0.0, 0.068], ["N", 0.1667, 0.3333, 0.068], ["N", 0.3333, 0.6667, 0.068], ["N", 0.3333, 0.1667, 0.068], ["N", 0.5, 0.5, 0.068], ["N", 0.6667, 0.8333, 0.068], ["N", 0.5, 0.0, 0.068], ["N", 0.6667, 0.3333, 0.068], ["N", 0.8333, 0.6667, 0.068], ["N", 0.8333, 0.1667, 0.068], ["Ga", 0.0, 0.5, 0.1091], ["Ga", 0.1667, 0.8333, 0.1091], ["Ga", 0.0, 0.0, 0.1091], ["Ga", 0.1667, 0.3333, 0.1091], ["Ga", 0.3333, 0.6667, 0.1091], ["Ga", 0.3333, 0.1667, 0.1091], ["Ga", 0.5, 0.5, 0.1091], ["Ga", 0.6667, 0.8333, 0.1091], ["Ga", 0.5, 0.0, 0.1091], ["Ga", 0.6667, 0.3333, 0.1091], ["Ga", 0.8333, 0.6667, 0.1091], ["Ga", 0.8333, 0.1667, 0.1091], ["N", 0.1667, 0.6667, 0.1225], ["N", 0.3333, 1.0, 0.1225], ["N", 0.1667, 0.1667, 0.1225], ["N", 0.3333, 0.5, 0.1225], ["N", 0.5, 0.8333, 0.1225], ["N", 0.5, 0.3333, 0.1225], ["N", 0.6667, 0.6667, 0.1225], ["N", 0.8333, 1.0, 0.1225], ["N", 0.6667, 0.1667, 0.1225], ["N", 0.8333, 0.5, 0.1225], ["N", 0.0, 0.8333, 0.1225], ["N", 1.0, 0.3333, 0.1225], ["Ga", 0.1667, 0.6667, 0.1636], ["Ga", 0.3333, 1.0, 0.1636], ["Ga", 0.1667, 0.1667, 0.1636], ["Ga", 0.3333, 0.5, 0.1636], ["Ga", 0.5, 0.8333, 0.1636], ["Ga", 0.5, 0.3333, 0.1636], ["Ga", 0.6667, 0.6667, 0.1636], ["Ga", 0.8333, 1.0, 0.1636], ["Ga", 0.6667, 0.1667, 0.1636], ["Ga", 0.8333, 0.5, 0.1636], ["Ga", 0.0, 0.8333, 0.1636], ["Ga", 1.0, 0.3333, 0.1636], ["N", 0.0, 0.5, 0.1771], ["N", 0.1667, 0.8333, 0.1771], ["N", 0.0, 0.0, 0.1771], ["N", 0.1667, 0.3333, 0.1771], ["N", 0.3333, 0.6667, 0.1771], ["N", 0.3333, 0.1667, 0.1771], ["N", 0.5, 0.5, 0.1771], ["N", 0.6667, 0.8333, 0.1771], ["N", 0.5, 0.0, 0.1771], ["N", 0.6667, 0.3333, 0.1771], ["N", 0.8333, 0.6667, 0.1771], ["N", 0.8333, 0.1667, 0.1771], ["Ga", 0.0, 0.5, 0.2182], ["Ga", 0.1667, 0.8333, 0.2182], ["Ga", 0.0, 0.0, 0.2182], ["Ga", 0.1667, 0.3333, 0.2182], ["Ga", 0.3333, 0.6667, 0.2182], ["Ga", 0.3333, 0.1667, 0.2182], ["Ga", 0.5, 0.5, 0.2182], ["Ga", 0.6667, 0.8333, 0.2182], ["Ga", 0.5, 0.0, 0.2182], ["Ga", 0.6667, 0.3333, 0.2182], ["Ga", 0.8333, 0.6667, 0.2182], ["Ga", 0.8333, 0.1667, 0.2182], ["N", 0.1667, 0.6667, 0.2316], ["N", 0.3333, 1.0, 0.2316], ["N", 0.1667, 0.1667, 0.2316], ["N", 0.3333, 0.5, 0.2316], ["N", 0.5, 0.8333, 0.2316], ["N", 0.5, 0.3333, 0.2316], ["N", 0.6667, 0.6667, 0.2316], ["N", 0.8333, 1.0, 0.2316], ["N", 0.6667, 0.1667, 0.2316], ["N", 0.8333, 0.5, 0.2316], ["N", 0.0, 0.8333, 0.2316], ["N", 1.0, 0.3333, 0.2316], ["H", 0.3333, 1.0, 0.253], ["H", 0.1667, 0.1667, 0.253], ["H", 0.3333, 0.5, 0.253], ["H", 0.5, 0.8333, 0.253], ["H", 0.6667, 0.6667, 0.253], ["H", 0.6667, 0.1667, 0.253], ["H", 0.8333, 0.5, 0.253], ["H", 0.0, 0.8333, 0.253], ["H", 1.0, 0.3333, 0.253], ["Sm", 0.6626, 0.6037, 0.7773], ["Sm", 0.5374, 0.3832, 0.8344], ["O", 0.8439, 0.659, 0.6338], ["O", 0.2444, 0.6954, 0.7806], ["N", 0.646, 0.6177, 0.8259], ["N", 0.0601, 0.8087, 0.8295], ["O", 0.3318, 0.2566, 0.8113], ["O", 0.3129, 0.6122, 0.6273], ["Sm", 0.1427, 0.2008, 0.6524], ["O", 0.3619, 0.0188, 0.6994], ["N", 0.1867, 0.3217, 0.9111], ["Sm", 0.5168, 0.0679, 0.8672], ["O", 0.9463, 0.6531, 0.9057], ["Sm", 0.8809, 0.8292, 0.6633], ["N", 0.5579, 0.2338, 0.9083], ["N", 0.0093, 0.3759, 0.7942], ["Sm", 0.2476, 0.0348, 0.8247], ["O", 0.5026, 0.4715, 0.7459], ["O", 0.537, 0.9446, 0.7354], ["O", 0.1027, 0.0085, 0.6716], ["N", 0.0994, 0.4309, 0.9675], ["Sm", 0.6428, 0.8968, 0.9382], ["Sm", 0.335, 0.2155, 0.9031], ["Sm", 0.4926, 0.0087, 0.7807], ["O", 0.6457, 0.0288, 0.9064], ["O", 0.727, 0.1523, 0.7907], ["N", 0.7286, 0.3803, 0.958], ["Sm", 0.5906, 0.1725, 0.7103], ["O", 0.8628, 0.098, 0.7319], ["O", 0.2839, 0.4376, 0.7825], ["Nb", 0.1398, 0.4147, 0.8808], ["O", 0.0422, 0.0478, 0.9643], ["O", 0.4444, 0.6671, 0.7091], ["O", 0.1197, 0.7758, 0.9593], ["O", 0.3204, 0.8703, 0.8853], ["O", 0.2451, 0.2022, 0.7319], ["O", 0.782, 0.8504, 0.864], ["N", 0.5525, 0.6826, 0.9184], ["Sm", 0.997, 0.1977, 0.9416], ["Sm", 0.3965, 0.2639, 0.7665], ["Sm", 0.5758, 0.6595, 0.8685], ["O", 0.9908, 0.539, 0.683], ["N", 0.9448, 0.1059, 0.6237], ["Sm", 0.9308, 0.6152, 0.7204], ["O", 0.1743, 0.5759, 0.9081], ["Nb", 0.4944, 0.3597, 0.648], ["O", 0.1385, 0.7843, 0.7329], ["O", 0.5229, 0.5192, 0.6265], ["O", 0.9866, 0.4802, 0.8624], ["O", 0.5271, 0.0185, 0.6305], ["Sm", 0.3386, 0.7926, 0.716], ["Sm", 0.688, 0.8665, 0.7246], ["O", 0.6179, 0.4978, 0.8859], ["Sm", 0.3407, 0.9845, 0.653], ["Sm", 0.6422, 0.551, 0.9332], ["O", 0.8148, 0.7077, 0.9606], ["Sm", 0.3328, 0.5471, 0.9358], ["O", 0.1397, 0.4722, 0.7335], ["Sm", 0.3174, 0.8889, 0.931], ["N", 0.2936, 0.4768, 0.858], ["O", 0.0069, 0.2462, 0.858], ["Sm", 0.4896, 0.6777, 0.6589], ["O", 0.4318, 0.0123, 0.8242], ["O", 0.7695, 0.2063, 0.6773], ["Nb", 0.1661, 0.5013, 0.7728], ["O", 0.173, 0.8223, 0.6289], ["Sm", 0.1552, 0.9908, 0.7154], ["O", 0.6436, 0.3503, 0.6252], ["Sm", 0.1479, 0.6314, 0.648], ["O", 0.8038, 0.3672, 0.7266], ["N", 0.5128, 0.0374, 0.9571], ["O", 0.1258, 0.3164, 0.6853], ["Sm", 0.8593, 0.8305, 0.8237], ["O", 0.7069, 0.0781, 0.8497], ["Sm", 0.168, 0.3022, 0.8206], ["O", 0.5442, 0.1903, 0.7537], ["O", 0.2698, 0.9964, 0.7785], ["O", 0.8667, 0.3196, 0.916], ["O", 0.0159, 0.0762, 0.8119], ["O", 0.5929, 0.3306, 0.6789], ["Sm", 0.8299, 0.0483, 0.8791], ["O", 0.6089, 0.3855, 0.7922], ["Sm", 0.7817, 0.4322, 0.8851], ["Sm", 0.3288, 0.4316, 0.7157], ["O", 0.3789, 0.7334, 0.9605], ["O", 0.9724, 0.4529, 0.6257], ["O", 0.6402, 0.8215, 0.6256], ["O", 0.6843, 0.3147, 0.8484], ["O", 0.4055, 0.4294, 0.6731], ["Sm", 0.847, 0.2771, 0.8319], ["O", 0.2109, 0.01, 0.921], ["O", 0.3623, 0.1696, 0.8623], ["O", 0.3358, 0.7852, 0.6712], ["O", 0.8715, 0.9833, 0.9209], ["N", 0.7671, 0.8452, 0.774], ["Sm", 0.8075, 0.4057, 0.656], ["O", 0.4564, 0.4616, 0.9605], ["N", 0.3402, 0.1939, 0.6325], ["O", 0.9074, 0.7858, 0.7063], ["N", 0.7088, 0.8658, 0.6786], ["Nb", 0.661, 0.205, 0.9359], ["Sm", 0.9919, 0.8736, 0.934], ["Sm", 0.7619, 0.3524, 0.7706], ["O", 0.8776, 0.5993, 0.7672], ["Sm", 0.0979, 0.7722, 0.7816], ["O", 0.7953, 0.1177, 0.9636], ["Sm", 0.7245, 0.0227, 0.6483], ["Sm", 0.9511, 0.2947, 0.7083], ["Sm", 0.9979, 0.5279, 0.938], ["Sm", 0.1089, 0.7131, 0.8682], ["Sm", 0.874, 0.0748, 0.7769]]}, "structure_after_r2scan": {"lattice_angstrom": [[9.567, 5.524, 0.0], [-9.567, 5.524, 0.0], [0.0, 0.0, 47.62]], "sites_fractional": [["Ga", 0.9921, 0.4924, 0.5879], ["Ga", 0.16, 0.8247, 0.5911], ["Ga", 0.9919, 0.0109, 0.5897], ["Ga", 0.1555, 0.3198, 0.5852], ["Ga", 0.3285, 0.657, 0.5886], ["Ga", 0.3329, 0.164, 0.5896], ["Ga", 0.4998, 0.4966, 0.5877], ["Ga", 0.6636, 0.825, 0.5873], ["Ga", 0.501, 0.9939, 0.5912], ["Ga", 0.6638, 0.3285, 0.5868], ["Ga", 0.8277, 0.6606, 0.5936], ["Ga", 0.852, 0.1624, 0.5868], ["N", 0.1616, 0.6609, 0.5759], ["N", 0.3324, 0.9946, 0.5775], ["N", 0.1672, 0.1604, 0.5744], ["N", 0.3276, 0.4885, 0.5752], ["N", 0.4945, 0.8261, 0.5758], ["N", 0.4961, 0.3277, 0.5742], ["N", 0.6667, 0.6602, 0.5751], ["N", 0.8247, 0.9891, 0.5721], ["N", 0.6739, 0.1616, 0.5773], ["N", 0.8299, 0.4997, 0.5755], ["N", 0.9954, 0.8358, 0.5792], ["N", 0.0006, 0.3339, 0.5729], ["Ga", 0.1662, 0.6663, 0.5351], ["Ga", 0.3331, 0.9988, 0.5358], ["Ga", 0.1672, 0.1652, 0.5339], ["Ga", 0.3335, 0.4993, 0.5343], ["Ga", 0.4996, 0.8331, 0.535], ["Ga", 0.4989, 0.3326, 0.5342], ["Ga", 0.6681, 0.6662, 0.5348], ["Ga", 0.8324, 0.9983, 0.533], ["Ga", 0.6674, 0.1651, 0.5354], ["Ga", 0.8327, 0.5013, 0.5349], ["Ga", 0.9985, 0.8334, 0.5366], ["Ga", 0.9999, 0.334, 0.5329], ["N", 0.0, 0.5, 0.5212], ["N", 0.1667, 0.8333, 0.5212], ["N", 0.0, 0.0, 0.5212], ["N", 0.1667, 0.3333, 0.5212], ["N", 0.3333, 0.6667, 0.5212], ["N", 0.3333, 0.1667, 0.5212], ["N", 0.5, 0.5, 0.5212], ["N", 0.6667, 0.8333, 0.5212], ["N", 0.5, 0.0, 0.5212], ["N", 0.6667, 0.3333, 0.5212], ["N", 0.8333, 0.6667, 0.5212], ["N", 0.8333, 0.1667, 0.5212], ["Ga", 0.0, 0.5, 0.4801], ["Ga", 0.1667, 0.8333, 0.4801], ["Ga", 0.0, 0.0, 0.4801], ["Ga", 0.1667, 0.3333, 0.4801], ["Ga", 0.3333, 0.6667, 0.4801], ["Ga", 0.3333, 0.1667, 0.4801], ["Ga", 0.5, 0.5, 0.4801], ["Ga", 0.6667, 0.8333, 0.4801], ["Ga", 0.5, 0.0, 0.4801], ["Ga", 0.6667, 0.3333, 0.4801], ["Ga", 0.8333, 0.6667, 0.4801], ["Ga", 0.8333, 0.1667, 0.4801], ["N", 0.1667, 0.6667, 0.4667], ["N", 0.3333, 1.0, 0.4667], ["N", 0.1667, 0.1667, 0.4667], ["N", 0.3333, 0.5, 0.4667], ["N", 0.5, 0.8333, 0.4667], ["N", 0.5, 0.3333, 0.4667], ["N", 0.6667, 0.6667, 0.4667], ["N", 0.8333, 1.0, 0.4667], ["N", 0.6667, 0.1667, 0.4667], ["N", 0.8333, 0.5, 0.4667], ["N", 0.0, 0.8333, 0.4667], ["N", 1.0, 0.3333, 0.4667], ["Ga", 0.1667, 0.6667, 0.4256], ["Ga", 0.3333, 1.0, 0.4256], ["Ga", 0.1667, 0.1667, 0.4256], ["Ga", 0.3333, 0.5, 0.4256], ["Ga", 0.5, 0.8333, 0.4256], ["Ga", 0.5, 0.3333, 0.4256], ["Ga", 0.6667, 0.6667, 0.4256], ["Ga", 0.8333, 1.0, 0.4256], ["Ga", 0.6667, 0.1667, 0.4256], ["Ga", 0.8333, 0.5, 0.4256], ["Ga", 0.0, 0.8333, 0.4256], ["Ga", 1.0, 0.3333, 0.4256], ["N", 0.0, 0.5, 0.4121], ["N", 0.1667, 0.8333, 0.4121], ["N", 0.0, 0.0, 0.4121], ["N", 0.1667, 0.3333, 0.4121], ["N", 0.3333, 0.6667, 0.4121], ["N", 0.3333, 0.1667, 0.4121], ["N", 0.5, 0.5, 0.4121], ["N", 0.6667, 0.8333, 0.4121], ["N", 0.5, 0.0, 0.4121], ["N", 0.6667, 0.3333, 0.4121], ["N", 0.8333, 0.6667, 0.4121], ["N", 0.8333, 0.1667, 0.4121], ["Ga", 0.0, 0.5, 0.371], ["Ga", 0.1667, 0.8333, 0.371], ["Ga", 0.0, 0.0, 0.371], ["Ga", 0.1667, 0.3333, 0.371], ["Ga", 0.3333, 0.6667, 0.371], ["Ga", 0.3333, 0.1667, 0.371], ["Ga", 0.5, 0.5, 0.371], ["Ga", 0.6667, 0.8333, 0.371], ["Ga", 0.5, 0.0, 0.371], ["Ga", 0.6667, 0.3333, 0.371], ["Ga", 0.8333, 0.6667, 0.371], ["Ga", 0.8333, 0.1667, 0.371], ["N", 0.1667, 0.6667, 0.3576], ["N", 0.3333, 1.0, 0.3576], ["N", 0.1667, 0.1667, 0.3576], ["N", 0.3333, 0.5, 0.3576], ["N", 0.5, 0.8333, 0.3576], ["N", 0.5, 0.3333, 0.3576], ["N", 0.6667, 0.6667, 0.3576], ["N", 0.8333, 1.0, 0.3576], ["N", 0.6667, 0.1667, 0.3576], ["N", 0.8333, 0.5, 0.3576], ["N", 0.0, 0.8333, 0.3576], ["N", 1.0, 0.3333, 0.3576], ["H", 0.3333, 1.0, 0.3362], ["H", 0.1667, 0.1667, 0.3362], ["H", 0.3333, 0.5, 0.3362], ["H", 0.5, 0.8333, 0.3362], ["H", 0.6667, 0.6667, 0.3362], ["H", 0.6667, 0.1667, 0.3362], ["H", 0.8333, 0.5, 0.3362], ["H", 0.0, 0.8333, 0.3362], ["H", 1.0, 0.3333, 0.3362], ["Ga", 0.014, 0.4893, 0.0016], ["Ga", 0.1581, 0.8239, 0.9977], ["Ga", 0.0098, 0.0092, 0.001], ["Ga", 0.1605, 0.3511, 0.0004], ["Ga", 0.3397, 0.6814, 0.9991], ["Ga", 0.3347, 0.17, 0.0053], ["Ga", 0.4909, 0.4912, 0.9995], ["Ga", 0.6681, 0.8311, 0.0092], ["Ga", 0.5046, 0.0121, 0.9965], ["Ga", 0.6809, 0.3428, 0.9969], ["Ga", 0.8365, 0.6722, 0.9989], ["Ga", 0.8236, 0.1612, 0.0018], ["N", 0.1707, 0.6689, 0.014], ["N", 0.3277, 0.9966, 0.0116], ["N", 0.1742, 0.1838, 0.0139], ["N", 0.3358, 0.5101, 0.0133], ["N", 0.5071, 0.8457, 0.014], ["N", 0.5069, 0.3342, 0.0132], ["N", 0.6619, 0.659, 0.0136], ["N", 0.837, 0.9985, 0.0146], ["N", 0.664, 0.1723, 0.0142], ["N", 0.8476, 0.5093, 0.0123], ["N", 0.002, 0.8379, 0.0134], ["N", 0.9883, 0.3191, 0.0177], ["Ga", 0.1669, 0.6671, 0.0544], ["Ga", 0.3324, 0.9975, 0.0538], ["Ga", 0.167, 0.1697, 0.055], ["Ga", 0.3336, 0.5016, 0.0541], ["Ga", 0.4984, 0.8351, 0.0551], ["Ga", 0.5029, 0.3343, 0.0545], ["Ga", 0.6663, 0.6631, 0.0552], ["Ga", 0.8361, 0.0025, 0.0556], ["Ga", 0.6658, 0.1678, 0.0542], ["Ga", 0.8355, 0.5008, 0.0535], ["Ga", 0.0006, 0.8333, 0.0541], ["Ga", 0.9986, 0.3319, 0.0567], ["N", 0.0, 0.5, 0.068], ["N", 0.1667, 0.8333, 0.068], ["N", 0.0, 0.0, 0.068], ["N", 0.1667, 0.3333, 0.068], ["N", 0.3333, 0.6667, 0.068], ["N", 0.3333, 0.1667, 0.068], ["N", 0.5, 0.5, 0.068], ["N", 0.6667, 0.8333, 0.068], ["N", 0.5, 0.0, 0.068], ["N", 0.6667, 0.3333, 0.068], ["N", 0.8333, 0.6667, 0.068], ["N", 0.8333, 0.1667, 0.068], ["Ga", 0.0, 0.5, 0.1091], ["Ga", 0.1667, 0.8333, 0.1091], ["Ga", 0.0, 0.0, 0.1091], ["Ga", 0.1667, 0.3333, 0.1091], ["Ga", 0.3333, 0.6667, 0.1091], ["Ga", 0.3333, 0.1667, 0.1091], ["Ga", 0.5, 0.5, 0.1091], ["Ga", 0.6667, 0.8333, 0.1091], ["Ga", 0.5, 0.0, 0.1091], ["Ga", 0.6667, 0.3333, 0.1091], ["Ga", 0.8333, 0.6667, 0.1091], ["Ga", 0.8333, 0.1667, 0.1091], ["N", 0.1667, 0.6667, 0.1225], ["N", 0.3333, 1.0, 0.1225], ["N", 0.1667, 0.1667, 0.1225], ["N", 0.3333, 0.5, 0.1225], ["N", 0.5, 0.8333, 0.1225], ["N", 0.5, 0.3333, 0.1225], ["N", 0.6667, 0.6667, 0.1225], ["N", 0.8333, 1.0, 0.1225], ["N", 0.6667, 0.1667, 0.1225], ["N", 0.8333, 0.5, 0.1225], ["N", 0.0, 0.8333, 0.1225], ["N", 1.0, 0.3333, 0.1225], ["Ga", 0.1667, 0.6667, 0.1636], ["Ga", 0.3333, 1.0, 0.1636], ["Ga", 0.1667, 0.1667, 0.1636], ["Ga", 0.3333, 0.5, 0.1636], ["Ga", 0.5, 0.8333, 0.1636], ["Ga", 0.5, 0.3333, 0.1636], ["Ga", 0.6667, 0.6667, 0.1636], ["Ga", 0.8333, 1.0, 0.1636], ["Ga", 0.6667, 0.1667, 0.1636], ["Ga", 0.8333, 0.5, 0.1636], ["Ga", 0.0, 0.8333, 0.1636], ["Ga", 1.0, 0.3333, 0.1636], ["N", 0.0, 0.5, 0.1771], ["N", 0.1667, 0.8333, 0.1771], ["N", 0.0, 0.0, 0.1771], ["N", 0.1667, 0.3333, 0.1771], ["N", 0.3333, 0.6667, 0.1771], ["N", 0.3333, 0.1667, 0.1771], ["N", 0.5, 0.5, 0.1771], ["N", 0.6667, 0.8333, 0.1771], ["N", 0.5, 0.0, 0.1771], ["N", 0.6667, 0.3333, 0.1771], ["N", 0.8333, 0.6667, 0.1771], ["N", 0.8333, 0.1667, 0.1771], ["Ga", 0.0, 0.5, 0.2182], ["Ga", 0.1667, 0.8333, 0.2182], ["Ga", 0.0, 0.0, 0.2182], ["Ga", 0.1667, 0.3333, 0.2182], ["Ga", 0.3333, 0.6667, 0.2182], ["Ga", 0.3333, 0.1667, 0.2182], ["Ga", 0.5, 0.5, 0.2182], ["Ga", 0.6667, 0.8333, 0.2182], ["Ga", 0.5, 0.0, 0.2182], ["Ga", 0.6667, 0.3333, 0.2182], ["Ga", 0.8333, 0.6667, 0.2182], ["Ga", 0.8333, 0.1667, 0.2182], ["N", 0.1667, 0.6667, 0.2316], ["N", 0.3333, 1.0, 0.2316], ["N", 0.1667, 0.1667, 0.2316], ["N", 0.3333, 0.5, 0.2316], ["N", 0.5, 0.8333, 0.2316], ["N", 0.5, 0.3333, 0.2316], ["N", 0.6667, 0.6667, 0.2316], ["N", 0.8333, 1.0, 0.2316], ["N", 0.6667, 0.1667, 0.2316], ["N", 0.8333, 0.5, 0.2316], ["N", 0.0, 0.8333, 0.2316], ["N", 1.0, 0.3333, 0.2316], ["H", 0.3333, 1.0, 0.253], ["H", 0.1667, 0.1667, 0.253], ["H", 0.3333, 0.5, 0.253], ["H", 0.5, 0.8333, 0.253], ["H", 0.6667, 0.6667, 0.253], ["H", 0.6667, 0.1667, 0.253], ["H", 0.8333, 0.5, 0.253], ["H", 0.0, 0.8333, 0.253], ["H", 1.0, 0.3333, 0.253], ["Sm", 0.6084, 0.6014, 0.7778], ["Sm", 0.5293, 0.3818, 0.835], ["O", 0.8283, 0.6464, 0.6325], ["O", 0.2919, 0.7389, 0.774], ["N", 0.6224, 0.6165, 0.8267], ["N", 0.046, 0.7988, 0.8293], ["O", 0.3268, 0.2624, 0.8097], ["O", 0.3255, 0.6181, 0.6257], ["Sm", 0.1463, 0.2134, 0.6541], ["O", 0.3442, 0.0099, 0.702], ["N", 0.1899, 0.3288, 0.911], ["Sm", 0.5092, 0.061, 0.8644], ["O", 0.9291, 0.6487, 0.9065], ["Sm", 0.8711, 0.8406, 0.6589], ["N", 0.5645, 0.2262, 0.9074], ["N", 0.055, 0.4269, 0.7936], ["Sm", 0.2226, 0.0346, 0.8233], ["O", 0.5152, 0.4524, 0.7396], ["O", 0.5435, 0.9527, 0.7331], ["O", 0.0979, 0.0046, 0.6712], ["N", 0.0994, 0.4321, 0.9689], ["Sm", 0.6423, 0.894, 0.9405], ["Sm", 0.3456, 0.2249, 0.9032], ["Sm", 0.527, 0.9935, 0.7821], ["O", 0.634, 0.0133, 0.9059], ["O", 0.7574, 0.1654, 0.789], ["N", 0.7227, 0.3754, 0.9583], ["Sm", 0.588, 0.1664, 0.7112], ["O", 0.8837, 0.1089, 0.729], ["O", 0.3411, 0.4864, 0.7809], ["Nb", 0.1398, 0.4242, 0.8822], ["O", 0.0541, 0.051, 0.9645], ["O", 0.471, 0.6815, 0.7073], ["O", 0.1212, 0.7763, 0.9597], ["O", 0.3229, 0.864, 0.8825], ["O", 0.2226, 0.2126, 0.7311], ["O", 0.7758, 0.8433, 0.8658], ["N", 0.551, 0.6771, 0.9207], ["Sm", 0.0012, 0.2024, 0.9419], ["Sm", 0.3854, 0.246, 0.765], ["Sm", 0.5534, 0.6572, 0.8697], ["O", 0.9804, 0.5464, 0.6862], ["N", 0.9726, 0.1392, 0.6183], ["Sm", 0.8908, 0.6179, 0.7215], ["O", 0.1718, 0.5838, 0.9101], ["Nb", 0.4803, 0.3427, 0.6459], ["O", 0.1101, 0.7732, 0.7323], ["O", 0.5203, 0.5095, 0.6262], ["O", 0.9883, 0.4781, 0.8643], ["O", 0.5099, 0.9936, 0.63], ["Sm", 0.3291, 0.7905, 0.719], ["Sm", 0.7008, 0.8727, 0.7219], ["O", 0.5897, 0.4777, 0.8858], ["Sm", 0.3158, 0.9691, 0.6543], ["Sm", 0.6435, 0.5443, 0.9337], ["O", 0.8184, 0.706, 0.9619], ["Sm", 0.33, 0.5406, 0.9382], ["O", 0.1737, 0.5043, 0.7327], ["Sm", 0.3222, 0.8831, 0.9296], ["N", 0.2917, 0.4972, 0.8588], ["O", 0.0162, 0.2559, 0.8593], ["Sm", 0.5014, 0.7163, 0.6582], ["O", 0.4188, 0.0115, 0.8198], ["O", 0.7731, 0.229, 0.6774], ["Nb", 0.2126, 0.5395, 0.7714], ["O", 0.1565, 0.7941, 0.6292], ["Sm", 0.1342, 0.9878, 0.7184], ["O", 0.629, 0.3225, 0.6241], ["Sm", 0.1457, 0.5902, 0.6526], ["O", 0.7913, 0.3707, 0.7281], ["N", 0.5122, 0.0394, 0.9577], ["O", 0.1245, 0.3775, 0.6771], ["Sm", 0.8427, 0.821, 0.8233], ["O", 0.7062, 0.0739, 0.847], ["Sm", 0.182, 0.3307, 0.821], ["O", 0.5418, 0.174, 0.7575], ["O", 0.211, 0.9951, 0.7745], ["O", 0.8644, 0.3098, 0.9172], ["O", 0.0226, 0.0888, 0.8155], ["O", 0.577, 0.3247, 0.6777], ["Sm", 0.8318, 0.049, 0.8793], ["O", 0.5921, 0.3937, 0.7908], ["Sm", 0.7713, 0.4233, 0.8853], ["Sm", 0.3425, 0.4411, 0.714], ["O", 0.3803, 0.7374, 0.9621], ["O", 0.961, 0.4443, 0.6251], ["O", 0.6872, 0.8388, 0.6249], ["O", 0.6921, 0.3203, 0.8452], ["O", 0.3678, 0.384, 0.6704], ["Sm", 0.8617, 0.2835, 0.8307], ["O", 0.2123, 0.0045, 0.9181], ["O", 0.3587, 0.1685, 0.8613], ["O", 0.3319, 0.7782, 0.6726], ["O", 0.8685, 0.9828, 0.9225], ["N", 0.7549, 0.8545, 0.7752], ["Sm", 0.8009, 0.434, 0.6554], ["O", 0.4518, 0.4461, 0.962], ["N", 0.3269, 0.1791, 0.6298], ["O", 0.8698, 0.7958, 0.7053], ["N", 0.7151, 0.91, 0.6757], ["Nb", 0.6619, 0.2022, 0.9368], ["Sm", 0.99, 0.8707, 0.9324], ["Sm", 0.7559, 0.3646, 0.773], ["O", 0.8651, 0.6099, 0.769], ["Sm", 0.0921, 0.762, 0.7819], ["O", 0.7932, 0.123, 0.9644], ["Sm", 0.736, 0.0634, 0.645], ["Sm", 0.9573, 0.3209, 0.709], ["Sm", 0.9912, 0.5317, 0.94], ["Sm", 0.1017, 0.7144, 0.8685], ["Sm", 0.9015, 0.0826, 0.7751]]}, "definitions": "The barrier for holes is the channel's valence edge less the insulator's, and that for electrons is the insulator's conduction edge less the channel's. By our own rule, the glass's valence edge passes over one filled level for every 20 anions, which in oxides usually puts it 0.2 to 0.7 eV under the highest, and with nitrogen can put it further. Its conduction edge passes over up to as many empty levels that are spread over fewer than ten atoms.", "run_times": ["r²SCAN and HSE06 on the channel's crystal in our DFT code (4 atoms): 11 s on 16 vCPUs (Intel Xeon).", "melt, quench and vibrations of the glass with PET-MAD, 6 runs (98 atoms): 893 to 1,673 s each on 4 vCPUs (Intel Xeon).", "r²SCAN relaxation of the glass in our DFT code, 6 runs (98 atoms): 257 to 866 s each on 16 vCPUs (AMD EPYC, Intel Xeon).", "levels of the glass in our DFT code, once with HSE06 and twice with dielectric-dependent PBE0, 6 runs (98 atoms): 407 to 1,509 s each on 16 vCPUs (Intel Xeon).", "melt and quench of the insulator on the channel with PET-MAD, 10 runs (279 atoms): 781 to 1,547 s each on 16 vCPUs (AMD EPYC, Intel Xeon).", "r²SCAN relaxation of the stack in our DFT code, 10 runs (369 atoms): 558 to 919 s each on 16 vCPUs (AMD EPYC, Intel Xeon)."]}